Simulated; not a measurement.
{"step": "NiCp(NO)* → Ni(cyclo[CCHCHCHCH])(NO)* + H*", "covered_by": "(Cp)*, 3 in the cell, or 1.9 a nm²", "abbreviations": {"Cp": "cyclopentadienyl, C5H5"}, "face": "NiSi(111)", "about": "Part of a network of reactions for the thermal atomic layer deposition of NiSi on itself. The slab was cut from the crystal at rev-vdW-DF2's lattice (a = 5.156, b = 3.364, c = 5.600 Å), and is 8.2 Å thick, with its lowest 57% of atoms held and Ni and Si outermost. In rev-vdW-DF2 it had the lowest surface energy, by only 1 to 3%, of 39 endings of 9 low-index faces that aren't polar, each in its smallest cell, at chemical potentials midway between those of the film's equilibria with its two neighbouring solids. In rev-vdW-DF2's tests of this slab with Cl, CO and an adatom, a finer k-mesh than the energies' moved an energy of adsorption by up to 0.01 eV (0.8%), a wider cell (where the site was the same) by 0.009 eV (0.7%), and more held layers by 0.03 eV (2.3%), where the percentages are of those energies' mean size.", "method": "Plane-wave PAW DFT in our DFT code. rev-vdW-DF2 made the structures and vibrations, from starts that learned potentials proposed, and r²SCAN+rVV10, optB88-vdW and RPBE are single points on those structures. optB88-vdW is close kin to rev-vdW-DF2, so their agreement shows little. RPBE has no dispersion, so it binds large fragments too weakly, to the slab and to each other. A star marks what is adsorbed. Energies are electronic, with no zero-point energy unless they say so. PET-MAD ran with D3 dispersion. The slab is Ni56Si64, with its lowest 68 atoms held, in a cell of 1.54 nm² by 25 Å, with a dipole correction. Its k-mesh is 2×2 shifted for structures and 3×3 shifted for energies, which are extrapolated from a Gaussian smearing of 0.2 eV. Each energy had a search for lower electronic states. rev-vdW-DF2's also tested for a magnet, and the other methods have spin only where it found one. In a bond or a structure the slab's atoms are marked (s) and the layer's (l), and z is from the slab's highest atom under the layer alone. Atoms count as bonded within 1.22 times the sum of their covalent radii plus 0.1 Å, and hollows of different stacking aren't told apart. Wavenumbers are with the slab held still, so by the reduced mass the stretch of a bond to one of its atoms is too low, by up to about half where that atom is much the lighter. The layer is held still too, so the stretch of a heavy atom's bond to one of its light atoms can be several times too low. The layer's copies are spectators, and whatever the equation names is added to them. Every structure has that same count, which stay whole on the slab but are arranged anew, and its energy is taken against the layer alone, as its own search arranged it, which needn't be the lowest way. What is added can squeeze the spectators into the rest of a small cell, which can cost more than on a wide face at this coverage. Only a metal atom that is added, bare or in a complex, may bond to spectators, and not if one of its ligands is their like. Any other bond to one counts as another species, and so as another step. Whether such a layer would form, or last at a process's temperature, isn't tested here. Each reactant and product is at its lowest found, in a cell of its own with the whole layer. But NiCp(NO)* was sought by landing the free molecule, so a lower form may lie behind a barrier. A path may pass through such a form, and the values still count from the given one.", "the_layer_alone_in_rev-vdW-DF2": {"copies_by_their_bonds": {"C to 1 Si (×3)": 3}}, "search": "The learned potential PET-MAD began 18 scans and 40 guesses with the bonds half made, tried tops in 64 further arrangements of the spectators, and refined the lowest. DFT tried 2 of its lowest paths, and a lower one may exist. Moves between sites, of the spectators too, are taken to be faster than the step.", "known_errors": ["Against 15 barriers of small molecules on Ru, Rh, Ir and NiAl, derived from measurements (three are those of functionals that match molecular beams, one of them RPBE), the mean absolute error was 0.41 eV (46% of the mean size) in rev-vdW-DF2, 0.50 (55%) in r²SCAN+rVV10, 0.35 (39%) in optB88-vdW and 0.16 (18%) in RPBE. On average rev-vdW-DF2 put the 7 from the gas 0.56 eV (77%) too low, the 5 splittings on the surface 0.29 eV (31%) too low and the 3 recombinations 0.28 eV (22%) too high. In rev-vdW-DF2, 29 differences between them of over 0.2 eV (0.87 on average) were 58% off, and 86% had the right sign. So rev-vdW-DF2 missed our pass mark (0.2 eV and 25%, with differences under 50% off and 85% right in sign). RPBE met it. Trends between faces are barely tested. No measured case had a halogen, a precursor or a large ligand, or was on Mo or a silicide.", "In all 26 whole reactions that were checked against tabulated enthalpies (of metal halides, carbonyls and RuO₄), all four methods put the way from the gaseous precursor to the film too far uphill, by a mean 1.6 to 1.9 eV a molecule (47% to 57% of the mean size). Their spread doesn't show this error, and how it's shared among the steps is unknown.", "That check is of clean faces. Among spectators only two values were checked, water's binding among O on Ru and CO's barrier to burning among O on Rh (with 0.44 of a layer, against the measured 0.5), and the mean absolute error was 0.18 eV (20% of the mean size) in rev-vdW-DF2, 0.33 (37%) in r²SCAN+rVV10, 0.18 (21%) in optB88-vdW and 0.27 (30%) in RPBE. These are too few for a pass.", "A lower arrangement may exist. A fragment that is no step's reactant has seldom had such a start.", "Of 161 random states and tops on covered faces, a search twice as long from another seed found one lower by over 0.1 eV for 29 (18%), by 1.12 eV at most, and only a higher one for 25. It found one for 1 of the 2 that had none.", "In 14 random cases with no spin in the narrower cells, VASP's r²SCAN+rVV10 gave the saddles' heights over their two ends within 0.008 eV of this program's on average (1.0% of their mean size), and 0.04 eV at worst."], "outcome": "The top is a saddle that was converged on DFT's forces, with a negative curvature along its mode. DFT relaxations from its two sides gave the structures before and after it. Those could stop at 0.05 eV/Å, so either may be a shelf and no true minimum.", "top_above_the_reactants_eV": {"covered": {"rev-vdW-DF2": 1.42, "r²SCAN+rVV10": 1.47, "optB88-vdW": 1.47, "RPBE": 1.66, "range": "0.24 eV, 16% of their mean size (0.05 eV without RPBE)"}, "clean": {"rev-vdW-DF2": 1.66, "r²SCAN+rVV10": 1.68, "optB88-vdW": 1.76, "RPBE": 1.93}}, "top_above_the_free_molecule_eV": {"covered": {"rev-vdW-DF2": -1.2, "r²SCAN+rVV10": -1.53, "optB88-vdW": -1.31, "RPBE": 0.64, "range": "2.17 eV, 185% of their mean size (0.33 eV without RPBE)", "signs": "differ, but only by RPBE's"}, "clean": {"rev-vdW-DF2": -1.11, "r²SCAN+rVV10": -1.58, "optB88-vdW": -1.1, "RPBE": 0.6}}, "rise_of_the_top_from_the_clean_face_eV": {"rev-vdW-DF2": -0.09, "r²SCAN+rVV10": 0.05, "optB88-vdW": -0.22, "RPBE": 0.04, "range": "0.27 eV, of values near zero (0.27 eV without RPBE)", "signs": "differ"}, "entrance": "PET-MAD pressed the molecule through the layer onto the slab and lifted it off in several ways, and DFT relaxed only the highest point of the lowest one or two, with the height of its centre held and springs that keep its bonds from stretching far, which can raise it. A point whose layer then moved by over 0.8 Å is passed over, so the easiest way in may be lower. It lay 5.2 Å from the slab, and at -0.29 eV against the free molecule in rev-vdW-DF2. So no clear barrier over the gas was seen, but the potential may hide one further in. The layer moved by up to 0.6 Å in that relaxation, so a point further in may lie higher.", "rates": {"about": "By transition-state theory, at kT/h over the highest in free energy of the top and the two sides, with no tunnelling, diffusion or count of equivalent paths. Where two fragments meet, a constant is per site, and is to be multiplied by both coverages. The adsorbate's atoms vibrate harmonically on a rigid slab, with imaginary modes and those under 50 cm⁻¹ raised to that, which understates the entropy of what is loosely bound. They leave out the layer's own vibrations and the entropy of its arrangements. The products apart have no energy here, so no rise to them is counted.", "°C": [200, 300, 400], "forward": {"rev-vdW-DF2_zero_point_change_to_the_top_eV": -0.2, "rev-vdW-DF2_prefactor_over_the_top_at_300_°C_per_s": "2.3e+12", "log10_rate_constant_per_s": {"rev-vdW-DF2": [-0.7, 1.6, 3.3], "r²SCAN+rVV10": [-1.2, 1.2, 3.0], "optB88-vdW": [-1.2, 1.2, 2.9], "RPBE": [-3.2, -0.4, 1.5], "range": [2.5, 2.0, 1.8], "range_without_RPBE": [0.5, 0.4, 0.4]}}, "from_the_gas": {"about": "Of an ideal gas that is trapped at every collision, and then either leaves or takes this step, on 15 sites a nm². It assumes a free way to where the path begins, which may be a ready hole in the layer, so the real chance may be orders of magnitude lower.", "collisions_per_site_and_s_at_10_Pa": [6500.0, 5900.0, 5500.0], "log10_chance_per_collision_if_the_way_in_is_free": {"rev-vdW-DF2": [0.0, 0.0, 0.0], "r²SCAN+rVV10": [0.0, 0.0, 0.0], "optB88-vdW": [0.0, 0.0, 0.0], "RPBE": [-10.1, -9.1, -8.4], "range": [10.1, 9.1, 8.4], "range_without_RPBE": [0.0, 0.0, 0.0]}}}, "in_rev-vdW-DF2": {"apart": {"NiCp(NO)*": "Ni to 1 Ni and 2 Si; N to 2 Si; O to 1 Si", "H*": "H to 1 Si"}, "along_the_path": {"before": {"eV_against_the_top_on_the_structures_mesh": -1.42, "parting_C4–H5_Å": 1.09, "bonded": "Ni to 1 Ni and 2 Si; N to 2 Si; O to 1 Si"}, "top": {"eV_against_the_top_on_the_structures_mesh": 0.0, "parting_C4–H5_Å": 1.53, "bonded": "Ni to 1 Ni and 2 Si; C to 1 Si; H to 1 Ni; N to 2 Si; O to 1 Si"}, "after": {"eV_against_the_top_on_the_structures_mesh": -0.89, "parting_C4–H5_Å": 3.08, "bonded": "Ni to 1 Ni and 2 Si; C to 1 Si; H to 1 Ni; N to 2 Si; O to 1 Si"}}, "at_the_top": {"bonds_to_the_slab_Å": {"Ni1–Si(s)": [2.5, 2.65], "Ni1–Ni(s)": [2.63], "C4–Si(s)": [1.93], "H5–Ni(s)": [1.81], "N12–Si(s)": [1.8, 1.85], "O13–Si(s)": [1.78]}, "own_bonds_Å": {"Ni1–C2": 2.24, "Ni1–C4": 2.12, "C2–C4": 1.45, "Ni1–C6": 2.06, "C4–C6": 1.48, "Ni1–C8": 2.15, "C6–C8": 1.41, "Ni1–C10": 2.21, "C2–C10": 1.42, "C8–C10": 1.44, "Ni1–N12": 1.96, "N12–O13": 1.49}, "bader_charge_e": -2.71, "bader_charges_e": {"Ni1": 0.42, "C2": -0.09, "C4": -0.69, "C6": -0.12, "C8": -0.09, "C10": -0.09, "N12": -1.31, "O13": -0.94}, "work_function_eV": {"the_layer_alone": 3.72, "with_it": 3.76}, "wavenumbers_cm-1": "1309i 56 87 113 135 160 195 218 234 270 364 380 455 542 558 595 619 683 738 759 796 808 815 833 862 937 1023 1026 1041 1103 1156 1259 1314 1375 1395 3113 3122 3130 3143", "to_the_nearest_spectators_Å": ["H3–H(l) 2.28", "H3–H(l) 2.34", "O13–H(l) 3.03"], "structure_Å": "Ni1 0.00 0.00 1.69; C2 1.44 1.51 2.50; H3 1.46 2.54 2.14; C4 2.08 0.40 1.84; H5 3.44 0.26 1.16; C6 1.66 -0.80 2.60; H7 2.02 -1.81 2.41; C8 0.79 -0.40 3.64; H9 0.35 -1.05 4.39; C10 0.62 1.02 3.55; H11 -0.01 1.62 4.19; N12 -1.57 0.73 0.77; O13 -2.99 0.80 1.24; Si(s) -1.32 -0.68 -0.33; Ni(s) 0.69 -1.61 -0.28; Si(s) 1.95 0.29 -0.08; Ni(s) 4.25 0.04 -0.44; Si(s) -0.94 2.09 -0.32; Si(s) -3.94 1.03 -0.25; H(l) 0.58 4.61 2.48; H(l) 3.64 3.39 2.03; H(l) -3.93 -1.82 2.42"}}, "notes": ["Some of the clean face's values are from a cell of another width."], "run_times": ["a search for a fragment's layers with the learned potential PET-MAD (200 atoms): 3,803 s on 16 vCPUs (AMD EPYC).", "anneals by molecular dynamics, and relaxations with a learned potential, and not DFT (150 atoms): 98 s on one shared H100.", "relaxations with a learned potential, and not DFT (150 atoms): 2 s on one shared H100.", "rev-vdW-DF2 relaxation of a slab in our DFT code, 4 runs (150 atoms): 101 to 175 s each on 16 vCPUs (AMD EPYC).", "rev-vdW-DF2 single point on a slab in our DFT code, with a search for lower electronic states, 3 runs (150 atoms): 44 to 1,449 s each on 16 vCPUs (AMD EPYC, Intel Xeon).", "a search for a fragment's poses with the learned potential PET-MAD (133 atoms): 1,973 s on 16 vCPUs (Intel Xeon).", "a search for a step's saddles with the learned potential PET-MAD, 2 runs (133 to 163 atoms): 2,119 to 3,176 s each on 16 vCPUs (Intel Xeon).", "a search for a fragment's poses among spectators with the learned potential PET-MAD (163 atoms): 2,649 s on 16 vCPUs (AMD EPYC).", "rev-vdW-DF2 search for a saddle and its ends in our DFT code, with the learned potential PET-MAD choosing the steps (163 atoms): 1,567 s on 16 vCPUs (AMD EPYC).", "r²SCAN+rVV10 single point on a slab in our DFT code, with a search for lower electronic states, 2 runs (150 to 163 atoms): 265 to 278 s each on 16 vCPUs (AMD EPYC).", "optB88-vdW single point on a slab in our DFT code, with a search for lower electronic states, 2 runs (150 to 163 atoms): 192 to 267 s each on 16 vCPUs (Intel Xeon).", "RPBE single point on a slab in our DFT code, with a search for lower electronic states, 2 runs (150 to 163 atoms): 235 to 289 s each on 16 vCPUs (Intel Xeon).", "a run of our DFT code that needed more memory (163 atoms): 598 s on 16 vCPUs (AMD EPYC).", "rev-vdW-DF2 single point on a slab in our DFT code, with a search for lower electronic states (163 atoms): 403 s on 32 vCPUs (AMD EPYC).", "rev-vdW-DF2 force constants of an adsorbate by finite differences in our DFT code, 3 runs (163 atoms): 854 to 2,258 s each on 16 vCPUs (AMD EPYC, Intel Xeon)."]}